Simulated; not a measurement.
{"series": "Binding of SO₄²⁻, to give Au(I) with n × sulfate, at a net charge of +1 − 2n", "what_changes": "the number of ligands, n", "about": "These values are gathered from the members' own records, and the series may have further members that aren't given here. A pair of members is compared in the methods that have both. The methods disagree on it if two put it in opposite orders, each by more than any stated margin, and it's otherwise too close to tell if one is within that margin. Signs are counted likewise. A percentage is null where the mean size is within the margin. Agreement between methods doesn't show that they're right.", "quantities": [{"quantity": "log₁₀ K of binding, with 12 outer waters", "methods_and_checks": ["Single points in def2-TZVPD and SMD water, with any CCSD(T) in a local approximation (DLPNO) and near its basis limit, on B3LYP-D4's structures and vibrations of the lowest forms that a learned potential proposed, at 25 °C. Any CCSD(T) has ωB97M-V's outer waters. All methods share their arrangements, which scatter by about 6 kJ/mol a solute, so small differences between members may be chance. Against 553 binding constants that were measured, or follow from measured constants, ωB97M-V's values with 12 outer waters were 2.5 powers of ten off on average (50% of their mean size), with a mean error of +1.8. The other methods' average misses were: PBE0-D3(BJ) 3.3, r²SCAN-D4 2.9, CCSD(T) 2.5 (on 131). Between like-charged cases that differ only in the ion or the ligand, the 2741 changes were off by 67% of their measured mean size, and 92% of the 1754 of a power of ten or more had the right sign. Within one oxidation state, the 2708 changes were off by 67% of their measured mean size, and 92% of the 1736 of a power of ten or more had the right sign. The check of ωB97M-V, whose marks were 2 powers of ten, 50% and 85%, was missed."], "members": [{"member": "n = 1", "note": "[Au(H₂O)₂]⁺ + SO₄²⁻ ⇌ [Au(SO₄)(H₂O)]⁻ + H₂O.", "ωB97M-V": 3.9, "PBE0-D3(BJ)": 3.2, "r²SCAN-D4": 3.4, "CCSD(T)": 6.4}, {"member": "n = 2", "note": "[Au(SO₄)(H₂O)]⁻ + SO₄²⁻ ⇌ [Au(SO₄)₂]³⁻ + H₂O.", "ωB97M-V": -3.5, "PBE0-D3(BJ)": -2.9, "r²SCAN-D4": -4.0}], "agreement": {"margin": 0.5, "all methods": {"on_each_member's_sign": {"agree": 2, "disagree": 0}, "on_each_pair's_order": {"agree": 1, "disagree": 0}}, "PBE0-D3(BJ) against ωB97M-V": {"on_each_member's_sign": {"agree": 2, "disagree": 0}, "on_each_pair's_order": {"agree": 1, "disagree": 0}, "mean_difference": -0.05, "mean_absolute_difference_as_percent_of_the_mean_size": 17.6, "mean_absolute_difference_in_changes_between_members_as_percent_of_their_mean_size": 17.6}, "r²SCAN-D4 against ωB97M-V": {"on_each_member's_sign": {"agree": 2, "disagree": 0}, "on_each_pair's_order": {"agree": 1, "disagree": 0}, "mean_difference": -0.5, "mean_absolute_difference_as_percent_of_the_mean_size": 13.5, "mean_absolute_difference_in_changes_between_members_as_percent_of_their_mean_size": 0.0}}}, {"quantity": "log₁₀ K of binding, with no outer waters", "methods_and_checks": ["Single points in def2-TZVPD and SMD water, with any CCSD(T) in a local approximation (DLPNO) and near its basis limit, on B3LYP-D4's structures and vibrations of the lowest forms that a learned potential proposed, at 25 °C. Each species' form was chosen by ωB97M-V, allowing for outer waters, and so needn't be its lowest without them, or in another method. Against 553 binding constants that were measured, or follow from measured constants, ωB97M-V's values with no outer waters were 9.3 powers of ten off on average (185% of their mean size), with a mean error of +9.3. The other methods' average misses were: PBE0-D3(BJ) 10.0, r²SCAN-D4 10.1, LC-ωPBE-D3(BJ) 10.4, CCSD(T) 9.1 (on 188). Between like-charged cases that differ only in the ion or the ligand, the 2741 changes were off by 121% of their measured mean size, and 93% of the 1754 of a power of ten or more had the right sign. Within one oxidation state, the 2708 changes were off by 120% of their measured mean size, and 93% of the 1736 of a power of ten or more had the right sign. The check of ωB97M-V, whose marks were 2 powers of ten, 50% and 85%, was missed."], "members": [{"member": "n = 1", "note": "[Au(H₂O)₂]⁺ + SO₄²⁻ ⇌ [Au(SO₄)(H₂O)]⁻ + H₂O.", "ωB97M-V": 8.9, "PBE0-D3(BJ)": 9.9, "r²SCAN-D4": 11.1, "LC-ωPBE-D3(BJ)": 9.0, "CCSD(T)": 11.3}, {"member": "n = 2", "note": "[Au(SO₄)(H₂O)]⁻ + SO₄²⁻ ⇌ [Au(SO₄)₂]³⁻ + H₂O.", "ωB97M-V": 5.5, "PBE0-D3(BJ)": 6.0, "r²SCAN-D4": 6.9, "LC-ωPBE-D3(BJ)": 5.6}], "agreement": {"margin": 0.5, "all methods": {"on_each_member's_sign": {"agree": 2, "disagree": 0}, "on_each_pair's_order": {"agree": 1, "disagree": 0}}, "PBE0-D3(BJ) against ωB97M-V": {"on_each_member's_sign": {"agree": 2, "disagree": 0}, "on_each_pair's_order": {"agree": 1, "disagree": 0}, "mean_difference": 0.75, "mean_absolute_difference_as_percent_of_the_mean_size": 10.4, "mean_absolute_difference_in_changes_between_members_as_percent_of_their_mean_size": 14.7}, "r²SCAN-D4 against ωB97M-V": {"on_each_member's_sign": {"agree": 2, "disagree": 0}, "on_each_pair's_order": {"agree": 1, "disagree": 0}, "mean_difference": 1.8, "mean_absolute_difference_as_percent_of_the_mean_size": 25.0, "mean_absolute_difference_in_changes_between_members_as_percent_of_their_mean_size": 23.5}, "LC-ωPBE-D3(BJ) against ωB97M-V": {"on_each_member's_sign": {"agree": 2, "disagree": 0}, "on_each_pair's_order": {"agree": 1, "disagree": 0}, "mean_difference": 0.1, "mean_absolute_difference_as_percent_of_the_mean_size": 1.4, "mean_absolute_difference_in_changes_between_members_as_percent_of_their_mean_size": 0.0}}}, {"quantity": "the product's shortest bond from the centre to that ligand, in Å", "methods_and_checks": ["B3LYP-D4 in C-PCM water, with no outer waters. Each species' form was chosen by ωB97M-V, allowing for outer waters, and so needn't be its lowest without them, or in another method."], "members": [{"member": "n = 1", "note": "In [Au(SO₄)(H₂O)]⁻.", "B3LYP-D4": 2.022}, {"member": "n = 2", "note": "In [Au(SO₄)₂]³⁻.", "B3LYP-D4": 2.039}]}]}